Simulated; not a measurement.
{"formula": "Lu2S3", "space_group": "Pnma", "property": "relaxed structure and formation energy", "method": {"name": "r²SCAN", "program": "dft", "known_error": "On compounds other than oxides and halides in our tests, it missed measured formation enthalpies by 0.06 eV per atom and volumes by 1.6% on average. Its competing phases and elements may have used any of our builds. Put on one zero, their energies agreed within 0.13 meV per atom in nine of ten, but about one magnetic run in fifty ended in another state."}, "notes": ["A learned potential took the relaxation's first steps, and DFT finished it. No distortion of lower symmetry was looked for, except any that an order of spins or orbitals brings, so the crystal may be unstable against one.", "The hull is built from a list of measured and predicted phases of these elements, in the same method. Most of those were relaxed by a learned potential and then loosely by DFT, which in a few left the potential's cell as it was.", "A label such as Lu1 counts that element's sites, in the structure's order.", "The formation energy is relative to hcp Lu (ferromagnetic in r²SCAN, unlike the real metal; the moments lower that metal by about 25 meV per Lu atom) and orthorhombic S₈.", "A real form can lie above another if it is made at high pressure or temperature. DFT can also misrank two forms, as r²SCAN puts rutile above anatase, and hcp Co above bcc."], "values": {"formation_energy_eV_per_atom": -2.269, "energy_above_hull_meV_per_atom": 56, "cohesive_energy_eV_per_atom": 5.77, "band_gap_eV": 1.0, "gap_is_direct": true, "least_direct_gap_eV": 1.0, "density_g_per_cm3": 7.29, "volume_Å3_per_atom": 20.31, "magnetic_order": "none", "dimensions_of_bonding": 3, "is_polar": false, "nearest_neighbours_Å": {"Lu–S": 2.68}, "neighbours": {"Lu1": "7 S at 2.68 to 2.76 Å", "Lu2": "8 S (7 at 2.74 to 2.80 and 1 at 3.34 Å)", "S1": "5 Lu (2 at 2.68, 1 at 2.75 and 2 at 2.80 Å)", "S2": "5 Lu (3 at 2.74, 1 at 2.76 and 1 at 3.34 Å)", "S3": "5 Lu (2 at 2.72, 2 at 2.77 and 1 at 2.79 Å)"}, "shortest_distances_of_other_pairs_Å": {"Lu–Lu": 3.77}, "lowest_mixture_of_other_formulas": [{"formula": "Lu15S22", "space_group": "C2/m", "share_of_atoms": 0.987, "formation_energy_eV_per_atom": -2.291, "structure_is_by_analogy": true}, {"formula": "S", "share_of_atoms": 0.013}], "energy_above_that_mixture_meV_per_atom": -8}, "measured": ["Measured on Lu2S3 (R-3c): band gap 3.44 eV (295 K, optical absorption edge).", "Measured on Lu2S3 (corundum, R-3c): band gap 3.18 eV.", "Measured on Lu2S3 (corundum, R-3c): density 6.25 g/cm³ (X-ray density, X-ray diffraction).", "Measured on Lu2S3 (rhombohedral, R-3c): density 6.26 g/cm³ (298 K).", "Measured on Lu2S3 (corundum, R-3c): density 6.26 g/cm³."], "structure": {"cell": {"a": 10.401, "b": 3.768, "c": 10.366}, "sites": [["Lu", "4c", 0.0111, 0.25, 0.187], ["Lu", "4c", 0.1916, 0.25, 0.5038], ["S", "4c", 0.118, 0.25, 0.9441], ["S", "4c", 0.2743, 0.25, 0.1923], ["S", "4c", 0.4537, 0.25, 0.8728]], "relaxed_in": "r²SCAN", "before_relaxation": {"source": "a calculated one from the Materials Project", "space_group": "Pnma", "cell": {"a": 10.365, "b": 3.756, "c": 10.345}, "sites": [["Lu", "4c", 0.0107, 0.25, 0.1873], ["Lu", "4c", 0.1916, 0.25, 0.5041], ["S", "4c", 0.118, 0.25, 0.9442], ["S", "4c", 0.2741, 0.25, 0.1921], ["S", "4c", 0.4536, 0.25, 0.873]]}}, "notes_on_the_results": {"notes": ["Through its 7 S, Lu1 shares faces with 2 Lu, edges with 8 Lu, and corners with 6 Lu. Through its 8 S, Lu2 shares faces with 4 Lu, edges with 6 Lu, and corners with 8 Lu.", "The crystal lies 56 meV per atom above another structure of this formula, one built by analogy with a form of Sc₂S₃, in space group Fddd. That structure has a formation energy of −2.325 eV per atom and 24.0 Å³ per atom, and is listed with 20 atoms in its primitive cell. On its own mesh of k-points, that structure's gap is 2.0 eV in r²SCAN.", "The relaxed crystal is itself among the listed phases, one from the Materials Project, and the Materials Project or the COD lists a sample in its space group.", "No moments survive from a start with parallel spins.", "The band gap is direct, at Γ.", "At its size, the gap in r²SCAN is typically 20 to 40% too narrow, by our tests, and can be under half the real one."]}, "run_times": {"relaxation_and_ground_state": ["r²SCAN single point, 2 runs (20 atoms): 28 s (24 k-points, spin-polarised) and 29 s (90 k-points) on 4 vCPUs (AMD EPYC).", "r²SCAN relaxation (20 atoms, 24 k-points, 5 steps): 9 s on 16 vCPUs (AMD EPYC).", "r²SCAN single point with band energies (20 atoms, 24 k-points, bands at 62 k-points): 16 s on 16 vCPUs (AMD EPYC).", "r²SCAN single point with band energies (20 atoms, 24 k-points, bands at 4 k-points): 15 s on 4 vCPUs (AMD EPYC).", "Together these used 11 vCPU-minutes."]}}